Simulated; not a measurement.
{"formula": "AgCdF6", "space_group": "P-1", "property": "band gap", "method": {"name": "HSE06, without phonons or spin–orbit coupling", "program": "dft", "known_error": "We have no test on such magnets, and in our tests on 44 magnetic insulators of 3d metals HSE06 missed the measured gap by 0.7 eV on average."}, "notes": ["Whether the gap is direct is judged in the zone of the magnetic cell, which is twice as large as the crystal's primitive cell and folds its bands.", "The remaining notes are on the crystal's structure and ground state.", "r²SCAN can choose the wrong magnetic order, or give one to a crystal that really has none."], "values": {"band_gap_eV": 1.84, "gap_type": "indirect", "least_direct_gap_eV": 1.97, "sizes_of_the_largest_moments_within_atomic_spheres_μB": {"Ag": 0.4, "F": 0.22}}, "structure": {"cell": {"a": 5.009, "b": 5.172, "c": 5.686, "alpha": 65.5, "beta": 63.89, "gamma": 61.99}, "sites": [["Ag", "1a", 0, 0, 0], ["Cd", "1h", 0.5, 0.5, 0.5], ["F", "2i", 0.0647, 0.7776, 0.7666], ["F", "2i", 0.2338, 0.5989, 0.2448], ["F", "2i", 0.39, 0.0748, 0.7664]], "relaxed_in": "r²SCAN", "starting_structure": "a calculated one from the Alexandria database"}, "ground_state": {"method": "r²SCAN", "program": "dft", "energy_above_hull_meV_per_atom": 29, "band_gap_eV": 0.52, "magnetic_order": "antiferromagnetic"}, "run_times": {"this_property": ["HSE06 single point with band energies (16 atoms, 32 k-points, bands at 6 k-points, spin-polarised): 25 s on 16 vCPUs (AMD EPYC 9R45)."]}}